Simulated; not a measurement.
{"formula": "ThSn2O6", "space_group": "C2/m", "property": "spin–orbit splittings at the band edges", "method": {"name": "r²SCAN with spin–orbit coupling", "program": "dft", "known_error": "In our tests on 11 semiconductors with no atom heavier than tellurium, r²SCAN's split-off energies were typically 5% under the measured ones (in Carrier and Wei, arXiv:cond-mat/0403409), while its gaps are usually too narrow, and its spin splittings have had only one test against measurement (Sakano et al., arXiv:1205.3005)."}, "notes": ["The bands, and so the gap, were made self-consistent with spin–orbit coupling, with no atom moved.", "The crystal has an inversion, which with time reversal keeps every level twofold, so no band's spins are split.", "The remaining notes are on the crystal's structure and ground state.", "The gap in r²SCAN is typically 20 to 30% too narrow, by our tests.", "With spin–orbit coupling a gap in r²SCAN is usually too narrow, so it needn't be nearer the real one than the gap without."], "values": {"r²SCAN_gap_without_the_coupling_eV": 3.54, "r²SCAN_gap_with_the_coupling_eV": 3.4, "valence_top_at": "Γ", "conduction_bottom_at": "Γ", "valence_spin_splitting_meV": 0, "valence_spin_splitting_coefficient_α_eV_Å": 0, "conduction_spin_splitting_meV": 0, "conduction_spin_splitting_coefficient_α_eV_Å": 0}, "structure": {"cell": {"a": 10.479, "b": 3.957, "c": 7.272, "beta": 120.22}, "sites": [["Th", "2a", 0, 0, 0], ["Sn", "4i", 0.174, 0, 0.602], ["O", "4i", 0.0195, 0, 0.6921], ["O", "4i", 0.2744, 0, 0.4039], ["O", "4i", 0.3541, 0, 0.894]], "relaxed_in": "r²SCAN", "starting_structure": "a calculated one from the Open Quantum Materials Database"}, "ground_state": {"method": "r²SCAN", "program": "dft", "energy_above_hull_meV_per_atom": 80, "magnetic_order": "none"}, "notes_on_the_results": {"notes": ["Without the coupling, neither edge is a threefold level that lies clear of the other bands, so no split-off energy is given."]}, "run_times": {"this_property": ["r²SCAN+SOC single point with band energies (9 atoms, 72 k-points, with a search for the band edges over many further k-points): 12 s on 16 vCPUs (Intel Xeon)."]}}